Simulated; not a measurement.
{"formula": "Ca2Pd3O8", "space_group": "C2/m", "property": "electric field gradients and quadrupole couplings", "method": {"name": "r²SCAN", "program": "dft", "known_error": "In our tests on 74 crystals, 83 quadrupole couplings of various elements lay typically 10% from the measured ones, and within 25% four times in five, though small ones can be far off."}, "notes": ["The gradients are for atoms at rest. Vzz is the tensor's principal value of largest size. A coupling is the size of eQVzz/h, for the isotope's tabulated quadrupole moment Q (Stone, IAEA, INDC(NDS)-0833, 2021). A site's number counts its element's sites in the structure's order.", "The remaining notes are on the crystal's structure and ground state.", "In our tests on compounds of Rh, Ir, Pd, Pt or Au with oxygen or a halogen, the gap in r²SCAN was typically 30 to 50% narrower than HSE06's, which may itself be too wide."], "caution": "Some of these results are doubtful; see the notes after them.", "structure": {"cell": {"a": 11.07, "b": 6.129, "c": 5.191, "beta": 109.93}, "sites": [["Ca", "4i", 0.2791, 0, 0.8422], ["Pd", "2a", 0, 0, 0], ["Pd", "4h", 0, 0.2538, 0.5], ["O", "4i", 0.099, 0, 0.4069], ["O", "4i", 0.3964, 0, 0.5549], ["O", "8j", 0.1078, 0.2234, 0.8958]], "relaxed_in": "r²SCAN", "starting_structure": "a calculated one from the Open Quantum Materials Database"}, "values": {"sites": {"Ca": {"Vzz_1e21_V_per_m2": -3.1, "asymmetry": 0.29, "isotope": "43Ca", "quadrupole_coupling_size_MHz": 3.06, "highest_NQR_line_MHz": 0.649}, "Pd1": {"Vzz_1e21_V_per_m2": null}, "Pd2": {"Vzz_1e21_V_per_m2": null}, "O1": {"Vzz_1e21_V_per_m2": -5.34, "asymmetry": 0.29, "Vzz_axis": "at 70° to its shortest bond (to Pd)", "isotope": "17O", "quadrupole_coupling_size_MHz": 3.31, "highest_NQR_line_MHz": 0.976}, "O2": {"Vzz_1e21_V_per_m2": -16.6, "asymmetry": 0.37, "Vzz_axis": "at 87° to its shortest bond (to Pd)", "isotope": "17O", "quadrupole_coupling_size_MHz": 10.2, "highest_NQR_line_MHz": 3.0}, "O3": {"Vzz_1e21_V_per_m2": -13.5, "asymmetry": 0.42, "Vzz_axis": "at 85° to its shortest bond (to Pd)", "isotope": "17O", "quadrupole_coupling_size_MHz": 8.38, "highest_NQR_line_MHz": 2.43}}}, "ground_state": {"method": "r²SCAN", "program": "dft", "energy_above_hull_meV_per_atom": 5, "magnetic_order": "none"}, "notes_on_the_results": {"notes": ["In 10²¹ V/m², Vzz comes out as +9.59 (asymmetry 0.07) at Pd1 and −6.41 (asymmetry 0.31) at Pd2. That isn't given as a value, since it's what is left of large parts that cancel, on which our codes have disagreed.", "By Löwdin's projections, O1's p orbital along the axis of Vzz holds 1.71 electrons, and the two across it 1.58 each on average; O2's p orbital along the axis of Vzz holds 1.89 electrons, and the two across it 1.49 each on average; O3's p orbital along the axis of Vzz holds 1.86 electrons, and the two across it 1.54 each on average. These counts move charge from anions to cations, so they compare only between sites with like neighbours, and to about 0.03 electron. In our tests such counts followed large changes of a gradient, but not always those of about 10%.", "The remaining notes are on the crystal's structure and ground state.", "The crystal lies 5 meV per atom above another structure of this formula, one built by analogy with a form of Ca₂Pt₃O₈, in space group R-3m."]}, "run_times": {"this_property": ["r²SCAN single point with electric field gradients (13 atoms, 216 k-points): 18 s on 4 vCPUs (AMD EPYC).", "r²SCAN single point (13 atoms, 216 k-points): 22 s on 4 vCPUs (AMD EPYC).", "Together these used 2.7 vCPU-minutes."]}}